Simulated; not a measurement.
{"formula": "RbTeSe", "space_group": "C2", "property": "refractive index and optical absorption", "method": {"name": "r²SCAN+rVV10 by independent particles, moved to HSE06's gap, without excitons, local fields, phonons or spin–orbit coupling", "program": "dft", "known_error": "In our tests on 54 crystals with direct gaps over 1.2 eV, it missed the refractive index measured below the gap by 3% on average, while Abbe numbers were about a quarter too high, and absorption near the edge was often only half the measured."}, "notes": ["Local fields, which are strong in a molecule or a molecular ion, would lower the index most along its bonds, and can halve the birefringence. If p, d or f levels of Te form a band edge, spin–orbit coupling mixes them, which can shrink the spread between polarisations.", "The onsets share the error of HSE06's gap. In our tests on 150 semiconductors to which it gave 1 to 4 eV, HSE06 missed the measured gap by 0.3 eV on average, and was up to about 1 eV too narrow in ionic ones.", "Coordinates of k are in the reciprocal axes of the conventional cell.", "The remaining notes are on the crystal's structure and ground state.", "Without spin–orbit coupling, a narrow gap in r²SCAN+rVV10 of a compound of Sb, Te, Hg or Tl can be too wide as well as too narrow."], "caution": "Some of these results are doubtful; see the notes after them.", "values": {"refractive_index_at_long_wavelengths": 2.61, "electronic_permittivity": 6.8, "refractive_index_at_589_nm": 3.14, "refractive_index_at_589_nm_by_polarisation": {"at 11° from c": 2.52, "along b": 3.31, "at 28° from a": 3.52}, "birefringence_at_long_wavelengths": 0.431, "birefringence_at_589_nm": 0.998, "abbe_number": null, "onset_of_direct_absorption_at_1_per_μm_eV": 1.3, "onset_above_band_gap_eV": 0.06, "onset_of_direct_absorption_at_10_per_μm_eV": 1.87, "direct_absorption_at_589_nm_per_μm": 18, "efficiency_of_an_ideal_solar_cell_0.5_μm_thick_by_direct_absorption_percent": 30.5}, "structure": {"cell": {"a": 8.397, "b": 7.547, "c": 7.651, "beta": 106.96}, "sites": [["Rb", "2a", 0, 0, 0], ["Rb", "2b", 0, 0.157, 0.5], ["Te", "4c", 0.0613, 0.5259, 0.1898], ["Se", "4c", 0.2131, 0.7881, 0.7191]], "relaxed_in": "r²SCAN+rVV10", "starting_structure": "a calculated one from the Alexandria database"}, "ground_state": {"method": "r²SCAN+rVV10", "program": "dft", "energy_above_hull_meV_per_atom": 73, "magnetic_order": "none"}, "notes_on_the_results": {"notes": ["Every transition is moved up by 0.37 eV, which makes the least direct gap 1.24 eV, as in HSE06. That is also its band gap.", "The transition across r²SCAN+rVV10's least direct gap, at the zone-boundary point k = (1, 0, −0.5), is allowed: its Kane energy 2|p|²/m is 1.18 eV, as a mean over polarisations.", "Some polarisation reaches 1 per μm at 1.25 eV, and at 1.49 eV all of them do, a spread of 0.25 eV. The first polarisation lies at 24° from c and the last nearly perpendicular to the bc plane, 69° apart.", "Up to 8 eV, the mean ε₂, smoothed by 0.1 eV, has peaks of 8.3 at 2.5 eV and 5.1 at 6.5 eV.", "Light of 589 nm lies above the direct gap, so the index there is the real part of a complex one, which we haven't tested and which can change fast with the wavelength. The mean index doesn't rise from 656 nm to 486, where it is 3.32 and 2.80, so it has no Abbe number.", "Sunlight (AM1.5G) offers 38.1 mA/cm² above the band gap of 1.24 eV, of which a film 500 nm thick on a mirror, with no reflection at its front, absorbs 35.2. With only the radiative loss of a perfect absorber with that gap, a film's efficiency would be 30.5%.", "Spin–orbit coupling, which is left out, narrows the least direct gap by 0.05 eV, and may move the onsets by as much.", "The remaining notes are on the crystal's structure and ground state.", "The crystal's relaxation began in space group P1 with 6 atoms in the primitive cell, and ended within 0.03 Å of the higher symmetry of space group C2."]}, "run_times": {"this_property": ["HSE06 single point with band energies (6 atoms, 75 k-points, bands at 7 k-points): 31 s on 16 vCPUs (Intel Xeon).", "r²SCAN+rVV10 single point with independent-particle optics (6 atoms, 168 k-points, 84-point k-mesh for the optics, 81 bands, k·p interpolation between the k-points): 40 s on 16 vCPUs (Intel Xeon).", "r²SCAN+rVV10 single point with independent-particle optics (6 atoms, 168 k-points, 1 k-point for the optics, 12 empty bands): 18 s on 16 vCPUs (AMD EPYC).", "Together these used 24 vCPU-minutes."]}}